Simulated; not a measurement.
{"film": "amorphous Sc₂O₃", "guest": "Co", "charge": "+2", "method": "Plane-wave PAW DFT in our DFT code, at Γ, in fixed periodic cells with one added atom of the guest. Many starts were proposed by a learned potential, and r²SCAN found every structure here, with a cutoff of 330 eV, coarse grids and a held total spin. Energies are single points at those structures, with a free spin and the program's search for lower electronic states, in r²SCAN, r²SCAN+rVV10 and PBEsol at 570 eV, and in HSE06 and DD-PBE0 at 510 eV. (The cutoffs are smooth, and the program's warnings quote their upper ends, 10% higher.) Another method may prefer another site, spin or path than r²SCAN's. DD-PBE0 is PBE0 with 1/ε∞ of exact exchange, here 0.23. A full shell with a wide gap was tested for a magnetic state only in r²SCAN. There is no spin–orbit coupling, and no thermal or zero-point term. A cell's highest filled and lowest empty Kohn–Sham levels are given where they lie at the guest, shifted for its images, which can put them outside the gap.", "cells": "The film is modelled by 6 periodic cells, with no surface, which were chosen from 11 for a low energy and a wide gap. First the learned potential PET-MAD-S 1.6 quenched them from the melt at a median rate of about 300 K/ps, with springs to keep hot anions from pairing. r²SCAN, in an earlier build of our DFT code, then aged each by keeping whichever of over 100 local disturbances lowered it, and r²SCAN+rVV10 relaxed it to zero stress. This record uses 2 of them.", "check_against_measurements": "This film and charge haven't been checked. In the method's main check, which it missed, singly charged ions' barriers in SiO₂ and As₂Se₃ were about a quarter too low. Six looser comparisons were from 56% too low to 31% too high, and four disputed or doubtful measurements were missed by factors of 2 to 9.", "known_errors": "Cells' barriers scatter by a median 21% of their mean. A missed chain leaves a barrier too high, and a missed site too low. Searched twice as hard from another seed, 11 barriers under 2.8 eV moved by a mean of 7% (37% at worst). Higher ones are usually too high: 11 moved by a mean of 12% (39% at worst), mostly downwards. The RPA, at r²SCAN's structures, differed from 113 full shells' barriers by a mean of 4%, and VASP's r²SCAN from 14 barriers by 1%. In cells four times as large, 9 barriers at charge +1 moved by a mean of 1.4%, and 3 other saddles weren't found again. Real films have rarer and deeper traps, and other defects, than a few small cells do.", "film_alone": {"atoms_in_a_cell": {"O": 63, "Sc": 42}, "density_g_per_cm3": 3.88, "r²SCAN_permittivity_at_Γ_as_a_median_of_three_cells": {"static": 20.17, "optical": 4.29}, "gap_at_Γ_eV": {"r²SCAN": 4.35, "r²SCAN+rVV10": 4.34, "PBEsol": 3.83, "HSE06": 5.58, "DD-PBE0": 6.14}}, "definitions": "A cell's barrier is the highest top on the lowest chain of hops found that takes the guest from its lowest site to a site at least 10 Å away, and counts from the lowest site. The search, in r²SCAN, pulled the guest from the low sites in many directions, ran elastic bands between some of them, converged the saddles that mattered, and relaxed to both sides of each. The other methods were run only at the first site and r²SCAN's one or two highest tops, so they can miss their own highest. It's that atom's own barrier, with no field and no other defect. The charge is the whole cell's, and the barrier has no correction for its images. The film's strain energy is that of its atoms as they stand, with the guest taken away, over the untouched film. Its lasting change compares the last site with the first, each emptied and relaxed. Two of the film's atoms count as bonded up to 0.33 Å over their covalent radii's sum, unless both are Si, Ge, B or P and they share two or more N, O or C neighbours. A bond is listed as broken or made only if their distance also changes by over 0.5 Å, and a metal's contacts with metals, Si or Ge aren't listed.", "this_charge's_mean_energy_over_the_stablest_at_mid-gap_eV": {"r²SCAN": 0.0, "HSE06": 0.0}, "mean_barrier_eV": {"r²SCAN": 1.82, "r²SCAN+rVV10": 1.84, "PBEsol": 1.58, "HSE06": 1.88, "DD-PBE0": 1.88}, "methods_spread_percent_of_r²SCAN's": 16, "methods_agree_on_the_cells'_order": false, "rates": {"about": "log₁₀ of the rate a second of such a move, from each method's mean barrier, with an assumed prefactor of 10¹³ a second, no field, and the film and the charge unchanged. An error of 0.2 eV is 1.5 powers of ten at 400 °C.", "100 °C": {"r²SCAN": -11.6, "r²SCAN+rVV10": -11.9, "PBEsol": -8.3, "HSE06": -12.4, "DD-PBE0": -12.4, "r²SCAN's_slowest_and_fastest_cells": [-12.5, -10.7]}, "400 °C": {"r²SCAN": -0.6, "r²SCAN+rVV10": -0.8, "PBEsol": 1.2, "HSE06": -1.1, "DD-PBE0": -1.1, "r²SCAN's_slowest_and_fastest_cells": [-1.1, -0.2]}}, "by_cell": {"cell 1": {"search": "363 pulls and 22 bands met 91 sites and 18 converged saddles, in 8,885 force calls, of which the last 3,788 gained little or nothing.", "barrier_eV": {"r²SCAN": 1.89, "r²SCAN+rVV10": 1.91, "PBEsol": 1.56, "HSE06": 1.92, "DD-PBE0": 1.92}, "r²SCAN": {"lowest_site": {"film's_bonds_changed": {"broken": {"Sc–O": 4}, "made": {"Sc–O": 1}}, "neighbours_Å": "O 1.95, O 1.99, O 2.02, O 2.05, O 2.27", "guest's_Bader_charge_e": 1.25, "cell's_moment_μB": 3.0, "guest's_Hirshfeld_moment_μB": 2.55, "highest_filled_level": {"over_the_film's_valence_edge_eV": 0.69, "share_on_the_guest": 0.75}, "lowest_empty_level": {"over_the_film's_valence_edge_eV": 2.79, "share_on_the_guest": 0.79}, "film's_strain_energy_eV": 2.5, "atoms_within_3.6_Å_of_the_guest_xyz": "O -0.85 0.04 1.76; O -0.97 -0.86 -1.51; O 1.38 -1.44 0.33; O 0.04 1.50 -1.40; O 1.55 1.01 1.32; Sc 0.41 -2.52 -1.25; Sc 1.27 -0.94 2.37; Sc -2.12 0.92 -1.68; Sc 1.52 2.53 -0.33; Sc -0.38 1.95 2.24; O -2.44 1.83 0.05; Sc 1.20 0.51 -2.95; Sc 3.12 -0.66 -0.65; O 1.88 -1.37 -2.29; O 2.79 1.25 -1.56"}, "highest_top": {"distance_from_the_lowest_site_Å": 5.8, "film's_bonds_changed_since_then": {"broken": {"Sc–O": 6}, "made": {"Sc–O": 8}}, "neighbours_Å": "O 1.83, O 1.83, O 1.86, O 2.42, Sc 2.59", "guest's_Bader_charge_e": 1.14, "cell's_moment_μB": 3.0, "guest's_Hirshfeld_moment_μB": 2.43, "highest_filled_level": {"over_the_film's_valence_edge_eV": 0.62, "share_on_the_guest": 0.72}, "lowest_empty_level": {"over_the_film's_valence_edge_eV": 2.18, "share_on_the_guest": 0.67}, "film's_strain_energy_eV": 3.1, "atoms_within_3.6_Å_of_the_guest_xyz": "O 0.43 -1.78 0.04; O -1.06 1.46 -0.31; O 1.10 0.62 1.37; O 1.84 0.40 -1.53; Sc 2.45 -0.85 0.13; Sc 0.19 2.55 1.06; Sc -1.37 -2.13 -1.17; Sc -2.62 1.14 1.30; Sc 1.02 2.26 -1.95; O -0.13 -1.77 -2.69; O -2.07 -0.35 2.77; O -2.84 -0.92 -1.94; O 1.59 3.22 -0.19"}, "hops": [{"top_eV": 1.84, "neighbours_at_the_top_Å": "O 1.87, O 1.95, O 1.97, O 2.17, O 2.31, Sc 2.55", "next_site_eV": 0.34, "neighbours_there_Å": "O 1.88, O 1.97, O 1.99, O 2.00", "guest_moves_Å": 4.5, "film's_largest_move_Å": 1.5, "lesser_sites_passed": 3}, {"top_eV": 1.89, "neighbours_at_the_top_Å": "O 1.83, O 1.83, O 1.86, O 2.42, Sc 2.59", "next_site_eV": 0.88, "neighbours_there_Å": "O 1.95, O 1.97, O 1.97, O 2.21, O 2.24", "guest_moves_Å": 4.5, "film's_largest_move_Å": 1.2, "lesser_sites_passed": 3}, {"top_eV": 1.64, "neighbours_at_the_top_Å": "O 1.89, O 1.93, O 1.99, O 2.01", "next_site_eV": 0.24, "neighbours_there_Å": "O 1.87, O 1.91, O 1.95, O 2.01", "guest_moves_Å": 2.8, "film's_largest_move_Å": 1.2, "lesser_sites_passed": 3}, {"top_eV": 0.51, "neighbours_at_the_top_Å": "O 1.85, O 1.94, O 2.06, O 2.16, O 2.35", "next_site_eV": 0.34, "neighbours_there_Å": "O 1.86, O 1.96, O 2.09, O 2.25, O 2.26", "guest_moves_Å": 0.6, "film's_largest_move_Å": 0.8}], "film's_bonds_changed_at_the_end": {"broken": {"Sc–O": 4}, "made": {"Sc–O": 5}}, "lasting_change_in_the_film_eV": 0.0}}, "cell 2": {"search": "274 pulls and 9 bands met 89 sites and 20 converged saddles, in 8,316 force calls, of which the last 3,716 gained little or nothing.", "barrier_eV": {"r²SCAN": 1.76, "r²SCAN+rVV10": 1.76, "PBEsol": 1.61, "HSE06": 1.84, "DD-PBE0": 1.84}, "r²SCAN": {"lowest_site": {"film's_bonds_changed": {"broken": {"Sc–O": 3}, "made": {"Sc–O": 3}}, "neighbours_Å": "O 1.87, O 1.94, O 1.96, O 2.06", "guest's_Bader_charge_e": 1.25, "cell's_moment_μB": 3.0, "guest's_Hirshfeld_moment_μB": 2.53, "highest_filled_level": {"over_the_film's_valence_edge_eV": 1.16, "share_on_the_guest": 0.78}, "lowest_empty_level": {"over_the_film's_valence_edge_eV": 3.12, "share_on_the_guest": 0.67}, "film's_strain_energy_eV": 3.22, "atoms_within_3.6_Å_of_the_guest_xyz": "O -0.37 1.78 0.45; O -0.38 -0.61 -1.80; O -0.89 -1.02 1.42; O 1.79 -0.79 0.65; Sc 0.93 -0.66 2.57; Sc 0.97 0.80 -2.89; Sc -2.18 0.36 -2.29; Sc -2.36 -2.16 0.67; Sc 1.08 3.12 0.14; Sc 1.99 -2.70 0.04; O 2.65 -0.11 -2.06; Sc 3.41 0.31 -0.28; O 2.75 2.04 0.54; O -2.95 1.60 -0.93; O -3.23 -1.09 -0.88; O -0.21 0.69 3.48; O 1.41 2.68 -1.90; Sc -2.07 2.91 0.38; Sc -0.97 -2.59 -2.29; Sc -2.03 0.09 2.97"}, "highest_top": {"distance_from_the_lowest_site_Å": 10.5, "film's_bonds_changed_since_then": {"broken": {"Sc–O": 4}, "made": {"Sc–O": 5}}, "neighbours_Å": "O 1.91, O 1.95, O 1.97, O 2.12", "guest's_Bader_charge_e": 1.21, "cell's_moment_μB": 3.0, "guest's_Hirshfeld_moment_μB": 2.52, "highest_filled_level": {"over_the_film's_valence_edge_eV": 0.4, "share_on_the_guest": 0.71}, "lowest_empty_level": {"over_the_film's_valence_edge_eV": 2.33, "share_on_the_guest": 0.77}, "film's_strain_energy_eV": 3.67, "atoms_within_3.6_Å_of_the_guest_xyz": "O -1.31 1.24 0.63; O 0.27 -1.64 1.03; O 1.47 1.31 -0.01; O 0.51 -1.05 -1.77; Sc 2.31 -0.11 -1.16; Sc -0.52 -2.74 -0.56; Sc -2.85 -0.04 -0.04; Sc 0.34 2.69 0.97; O -2.09 -1.59 -1.24; O -0.76 1.45 -2.54; Sc -0.87 -1.41 2.72; Sc -1.25 -0.47 -2.91; O -2.53 -1.36 1.49; O 3.03 -1.51 0.22"}, "hops": [{"top_eV": 0.8, "neighbours_at_the_top_Å": "O 1.86, O 1.89, O 1.96, O 2.12, Sc 2.54", "next_site_eV": 0.33, "neighbours_there_Å": "O 1.82, O 1.92, O 1.93, O 2.14", "guest_moves_Å": 1.2, "film's_largest_move_Å": 1.6, "lesser_sites_passed": 1}, {"top_eV": 1.68, "neighbours_at_the_top_Å": "O 2.03, O 2.05, O 2.10, O 2.15, Sc 2.59", "next_site_eV": 1.35, "neighbours_there_Å": "O 1.95, O 1.98, O 2.00, O 2.06, Sc 2.46, Sc 2.57", "guest_moves_Å": 4.1, "film's_largest_move_Å": 0.6, "lesser_sites_passed": 1}, {"top_eV": 1.66, "neighbours_at_the_top_Å": "O 2.00, O 2.01, O 2.04, O 2.08, Sc 2.59", "next_site_eV": 0.8, "neighbours_there_Å": "O 1.89, O 1.99, O 2.01, O 2.08, O 2.20, Sc 2.58", "guest_moves_Å": 1.9, "film's_largest_move_Å": 0.6}, {"top_eV": 1.41, "neighbours_at_the_top_Å": "O 1.80, O 1.85, O 1.95", "next_site_eV": 0.38, "neighbours_there_Å": "O 1.93, O 1.95, O 1.98, O 2.07", "guest_moves_Å": 3.6, "film's_largest_move_Å": 0.7, "lesser_sites_passed": 1}, {"top_eV": 1.08, "top_is": "a site with next to no barrier beside it", "neighbours_at_the_top_Å": "O 1.92, O 1.94, O 2.10, O 2.16, Sc 2.55", "next_site_eV": 0.46, "neighbours_there_Å": "O 1.93, O 1.95, O 2.06, O 2.18, O 2.47", "guest_moves_Å": 0.3, "film's_largest_move_Å": 0.1, "lesser_sites_passed": 1}, {"top_eV": 1.76, "neighbours_at_the_top_Å": "O 1.91, O 1.95, O 1.97, O 2.12", "next_site_eV": 0.33, "neighbours_there_Å": "O 1.82, O 1.92, O 1.93, O 2.14", "guest_moves_Å": 3.4, "film's_largest_move_Å": 0.5, "lesser_sites_passed": 3}], "film's_bonds_changed_at_the_end": {"broken": {"Sc–O": 3}, "made": {"Sc–O": 4}}, "lasting_change_in_the_film_eV": 0.0}}}, "run_times": ["further relaxations at one charge, in r²SCAN at the searches' cutoff, in our DFT code, 2 runs (106 atoms): 154 to 169 s each on one H100.", "a stretch of the search for hops, in r²SCAN at the searches' cutoff, in our DFT code, 2 runs (106 atoms): 3,001 to 3,144 s each on one H100.", "bands that could complete a lower chain, in r²SCAN at the searches' cutoff, in our DFT code (106 atoms): 76 s on one H100.", "single points in r²SCAN, with the search for lower states, in our DFT code, 6 runs (105 to 106 atoms): 228 to 1,158 s each on 8 vCPUs (AMD EPYC 9755, Intel Xeon 6975P-C).", "single points in r²SCAN, then r²SCAN+rVV10, then PBEsol, with the search for lower states, in our DFT code, 6 runs (106 atoms): 284 to 583 s each on 8 vCPUs (AMD EPYC 9755, Intel Xeon 6975P-C, Intel Xeon Platinum 8259CL).", "single points in HSE06, then DD-PBE0, with the search for lower states, in our DFT code, 6 runs (106 atoms): 30 to 65 s each on one H100.", "relaxations of the film with the guest taken out, in r²SCAN at the searches' cutoff, in our DFT code, 2 runs (105 atoms): 281 to 344 s each on 4 vCPUs (AMD EPYC 9755)."]}